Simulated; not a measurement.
{"formula": "KAgPo", "space_group": "P4/nmm", "property": "relaxed structure and formation energy", "method": {"name": "r²SCAN+rVV10", "program": "our DFT code", "known_error": "On compounds with a large volume per atom in our tests, it missed measured formation enthalpies by 0.06 eV per atom and volumes by 1.7% on average."}, "notes": ["A learned potential took the relaxation's first steps, and DFT finished it. No distortion of lower symmetry was looked for, except any that an order of spins or orbitals brings, so the crystal may be unstable against one.", "The hull is built from a list of measured and predicted phases of these elements, in the same method. Most of those were relaxed by a learned potential and then loosely by DFT, which in a few left the potential's cell as it was.", "In our tests the cohesive energies of 22 transition metals missed by 0.4 eV per atom on average, and a compound carries its elements' errors in proportion.", "Without spin–orbit coupling, which lowers free atoms of Tl, Pb, Bi and Po, the cohesive energy is too high.", "The density takes Po's mass number as 209.", "The formation energy is relative to bcc K, fcc Ag and simple cubic Po.", "Nearly all the compounds of Po from which the hull is built are copies of like elements' compounds, so a missing competing phase is likelier than usual.", "Polonium has no stable isotope, so this crystal is radioactive.", "Without spin–orbit coupling, the gap in r²SCAN+rVV10 of a compound of Pb, Bi or Po can be far wider than the real one, as it is in PbTe and Bi₂Te₃.", "With spin–orbit coupling a gap in r²SCAN+rVV10 is usually too narrow, so it needn't be nearer the real one than the gap without."], "caution": "Some of these results are doubtful; see the notes after them.", "values": {"formation_energy_eV_per_atom": -0.585, "energy_above_hull_meV_per_atom": 7, "cohesive_energy_eV_per_atom": 2.76, "band_gap_eV": 0.5, "gap_is_direct": true, "least_direct_gap_eV": 0.5, "density_g_per_cm3": 6.2, "volume_Å3_per_atom": 31.79, "magnetic_order": "none", "formation_energy_with_spin_orbit_eV_per_atom": -0.521, "band_gap_with_spin_orbit_eV": 0.0, "states_at_fermi_level_with_spin_orbit_per_eV_per_atom": 0.004, "dimensions_of_bonding": 3, "is_polar": false, "nearest_neighbours_Å": {"Ag–Po": 3.0, "K–Ag": 3.55}, "neighbours": {"K": "4 Ag at 3.55 Å, 5 Po (4 at 3.56 and 1 at 3.66 Å) and 4 K at 4.46 Å [1 more Po at 4.31 Å]", "Ag": "4 Po at 3.00 Å, 4 Ag at 3.46 Å and 4 K at 3.55 Å [distorted cuboctahedron]", "Po": "4 Ag at 3.00 Å and 5 K (4 at 3.56 and 1 at 3.66 Å)"}, "lowest_mixture_of_other_formulas": [{"formula": "KPo", "space_group": "Pbam", "share_of_atoms": 0.667, "formation_energy_eV_per_atom": -0.887, "structure_is_by_analogy": true}, {"formula": "Ag", "share_of_atoms": 0.333}], "energy_above_that_mixture_meV_per_atom": 7}, "structure": {"origin_choice": 2, "cell": {"a": 4.891, "c": 7.971}, "sites": [["K", "2c", 0.25, 0.25, 0.3231], ["Ag", "2a", 0.75, 0.25, 0], ["Po", "2c", 0.25, 0.25, 0.7819]], "relaxed_in": "r²SCAN+rVV10", "before_relaxation": {"source": "a guess, made by putting other elements into another crystal's structure, with its cell estimated from like compounds, by learned potentials and a fit to DFT's volumes", "space_group": "P4/nmm", "origin_choice": 2, "cell": {"a": 4.915, "c": 8.178}, "sites": [["K", "2c", 0.25, 0.25, 0.3257], ["Ag", "2a", 0.75, 0.25, 0], ["Po", "2c", 0.25, 0.25, 0.7834]]}}, "notes_on_the_results": {"notes": ["The values with spin–orbit coupling rest on a further run, with no atom moved. All the others leave it out. In our tests on six compounds, our DFT code and VASP differed by 0.01 eV per atom on average in the coupling's effect on the formation energy. The states at the Fermi level that it has with the coupling are averaged over about 0.1 eV, and the mesh of k-points doesn't resolve so few.", "With a gap as narrow as this crystal's, r²SCAN+rVV10 can put the wrong valley lowest, as it does in Ge.", "Another structure of this formula, one built by analogy with a form of KAuTe, in space group P6_3/mmc, lies 4 meV per atom below the crystal, which counts as a tie, and its volume is about 4% larger.", "The relaxed crystal is itself among the listed phases, one built by analogy with a form of KAgSe.", "No moments survive from a start with parallel spins.", "The band gap is direct, at Γ.", "With spin–orbit coupling it has no gap, as the valence and conduction bands touch."]}, "run_times": {"relaxation_and_ground_state": ["The learned potential PET-MAD, first guess at the structure, which DFT may not use (6 atoms): 15 s on 4 vCPUs (Intel Xeon).", "Our DFT code, r²SCAN+rVV10 single point, 4 runs (6 atoms): from 13 s (64 k-points) to 29 s (192 k-points) on 4 vCPUs (Intel Xeon), summing to 96 s.", "Our DFT code, r²SCAN+rVV10 relaxation (6 atoms, 100 k-points, 8 steps): 1.9 min on 4 vCPUs (Intel Xeon).", "Our DFT code, r²SCAN+rVV10 single point with band energies, 2 runs (6 atoms, 128 k-points): 19 s (bands at 3 k-points) and 41 s (bands at 72 k-points) on 4 vCPUs (Intel Xeon).", "Our DFT code, r²SCAN+rVV10+SOC single point with band energies (6 atoms, 64 k-points, bands at 8 k-points): 79 s on 4 vCPUs (Intel Xeon).", "Our DFT code, r²SCAN+rVV10+SOC single point with band energies (6 atoms, 64 k-points, with a search for the band edges over many further k-points): 87 s on 16 vCPUs (AMD EPYC).", "Our DFT code, r²SCAN+rVV10+SOC single point with density of states (6 atoms, 108 k-points, 864-point k-mesh for the density of states): 65 s on 16 vCPUs (Intel Xeon).", "Together these used 65 vCPU-minutes."]}}